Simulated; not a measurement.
{"series": "one dangling bond's passivants (at H220, a dangling bond on O, backed by one Al) in a stack of amorphous Al₂O₃ on monolayer WSe₂, by the passivant", "what_changes": "the passivant", "about": "These values are gathered from the members' own records, and the series may have further members that aren't given here. A pair of members is compared in the methods that have both. The methods disagree on it if two put it in opposite orders, each by more than any stated margin, and it's otherwise too close to tell if one is within that margin. Signs are counted likewise. A percentage is null where the mean size is within the margin. Agreement between methods doesn't show that they're right.", "quantities": [{"quantity": "the energy that passivation takes up, in eV, with atoms exchanged with their elements and the Fermi level at mid-gap in monolayer WSe₂", "methods_and_checks": ["Plane-wave PAW DFT, with waves that fade out about a cutoff of 510 eV and end at 561, the one k-point (¼, ¼, ¼) and 0.01 eV of Gaussian smearing. The meta-GGA r²SCAN and the screened hybrid HSE06 each relaxed all the atoms, at a fixed lattice. In this stack r²SCAN has rVV10 and HSE06 has D3(BJ), and the others have no dispersion. In the model that corrects for periodic images, the sheet has its bulk crystal's permittivities over one layer's spacing, and a further 0.6 Å of vacuum, with smoothed edges, parts it from the insulator on each side. That width was fitted to the far atoms' potentials in 58 charged states of such stacks with glasses, and in five with h-BN. The learned potential PET-MAD proposed the forms. Each defect is in its lowest held charge, and a group such as OH is whole unless a note says otherwise. A layer's band edges are calculated apart, in the same functional on a k-mesh, and lined up by the potential at its inner atoms. They are the bulk material's, and lack a thin layer's confinement, though a monolayer's are those of the lone sheet. A crystal's have r²SCAN's shift from spin–orbit coupling, which nothing else has, and a glass's lie in the tails of its bands. Against 10 measured activation energies of H₂'s reaction with dangling bonds and of the H's loss, with zero-point terms, HSE06 was 0.35 eV off on average (16% of their size). That missed our marks, but beat predicting no change between like cases. The others' mean misses were: HISS 0.36 eV (17%), r²SCAN 0.39 eV (18%). At the Si and Ge of a channel, its barriers counted from H₂ in the gas were on average 0.33 eV too low (21%), and its energies to free an H atom 0.48 eV too high (18%). Some of the measured barriers count from H₂ dissolved in the oxide, which could move that first error by 0.1 eV (6%) either way. Those are all in Si, SiGe, SiC or SiO₂, and no other material's, passivant's or step's energy was checked. r²SCAN's anharmonic X–H stretches were on average 2.6% from 12 measured ones, some of them on free surfaces. That failed our check, as it did no better between like cases than predicting no change. Against 10 measured levels of dangling bonds at Si and SiC under SiO₂, HSE06 was 0.58 eV off on average (28% of the gap). That failed our check, as it did no better between like cases than predicting no change. On Si its +1/0 levels were on average 0.31 eV too low (28%), and its 0/−1 levels 0.13 eV too high (12%). On SiC those of a C adatom over a second-layer C, which may not be the measured centre, were 2.01 eV too high (62%). Against 46 measured levels of main-group defects in bulk crystals, placed in the middle of such stacks' channels, HSE06 gave a value for 43, and was 0.13 eV off on average (7% of the gap). That missed our marks, but beat predicting no change between like cases. Against 24 measured levels of transition metals placed likewise, HSE06 was 0.18 eV off on average (13% of the gap). That passed our check. Against 9 measured levels in insulators, which are less surely assigned, HSE06 gave a value for 7, and was 0.54 eV off on average (8% of the insulator's calculated gap), mostly too low. That missed our marks, but beat predicting no change between like cases. Against 36 measured valence offsets at insulators, HSE06 was 0.73 eV off on average (36% of their size), mostly too low. That missed our marks, but beat predicting no change between like cases. HSE06's isotropic hyperfine couplings were a median of 22% from 9 measured ones. That missed our marks, but beat predicting no change between like cases."], "members": [{"member": "F in place of the O", "note": "At mid-gap HSE06 has the charge −1 when bare, and 0 with the passivant. Bare: In r²SCAN charge −1 lies 0.52 eV lower, by its relaxation alone, once the defect has moved to a site nearby, which isn't counted here. Bare: In HSE06's charge +1 and −1 the whole sheet has slid along the film, as only so small a cell allows. That is in its energy. Bare: In HSE06's charge −1 one of the stack's own H atoms has left its bond (O162–H217), which makes another defect. Its energy and levels include that reaction. ", "HSE06": -2.54, "HISS": -2.76, "r²SCAN": -2.42}, {"member": "H", "note": "At mid-gap HSE06 has the charge −1 when bare, and 0 with the passivant. Bare: In r²SCAN charge −1 lies 0.52 eV lower, by its relaxation alone, once the defect has moved to a site nearby, which isn't counted here. Bare: In HSE06's charge +1 and −1 the whole sheet has slid along the film, as only so small a cell allows. That is in its energy. Bare: In HSE06's charge −1 one of the stack's own H atoms has left its bond (O162–H217), which makes another defect. Its energy and levels include that reaction. ", "HSE06": -1.72, "HISS": -1.77, "r²SCAN": -1.51}], "agreement": {"margin": 0.05, "all methods": {"on_each_member's_sign": {"agree": 2, "disagree": 0}, "on_each_pair's_order": {"agree": 1, "disagree": 0}}, "HISS against HSE06": {"on_each_member's_sign": {"agree": 2, "disagree": 0}, "on_each_pair's_order": {"agree": 1, "disagree": 0}, "mean_difference": -0.135, "mean_absolute_difference_as_percent_of_the_mean_size": 6.3, "mean_absolute_difference_in_changes_between_members_as_percent_of_their_mean_size": 20.7}, "r²SCAN against HSE06": {"on_each_member's_sign": {"agree": 2, "disagree": 0}, "on_each_pair's_order": {"agree": 1, "disagree": 0}, "mean_difference": 0.165, "mean_absolute_difference_as_percent_of_the_mean_size": 7.7, "mean_absolute_difference_in_changes_between_members_as_percent_of_their_mean_size": 11.0}}}]}